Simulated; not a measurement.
{"film": "amorphous InGaZnO₄ of low density (5.53 g/cm³)", "defect": "one added H", "method": "Plane-wave PAW DFT in VASP 6.6.1, with the potentials In_d, Ga_d_GW, Zn, O and H, at 450 eV, in a periodic amorphous cell of about 72 metal atoms, made self-consistent at the one k-point (¼, ¼, ¼). Each run begins with a rough one in PBEsol, which in a charged cell gives a BRMIX warning, as it starts from neutral atoms. Every run is a single point at a structure that r²SCAN relaxed in our DFT code, in a cell that a learned potential had quenched. A defect's structure is a minimum from a search about one site. It needn't be the lowest there, nor its charge the stable one. The cell has one defect for about 100 O, and a uniform background cancels any charge. Its O are matched to the perfect film's by the least movement, which also names any vacant site, and a distance from the defect is from the nearest of that site and its H. r²SCAN and LAK are meta-GGAs, and HSE06 is a screened hybrid. A quadrupole coupling, as NMR sees it, is C_Q = eQV_zz/h, where V_zz is the largest principal value in size of the electric field gradient at the nucleus, with the atoms at rest and no spin. η is that tensor's asymmetry, from 0 to 1, and near 1 the sign of C_Q means little. Q is 2.85783 for ²H, −25.58 for ¹⁷O, 772 for ¹¹⁵In, 107 for ⁷¹Ga and 122 for ⁶⁷Zn, in mb (Pyykkö, Mol. Phys. 116, 1328, 2018), the last good to 8%. The cores are frozen, so their polarisation is left out. The atoms described are any H, any hydroxyl's O, the nearest metal to any H on metal and, where electrons are trapped, the nearby metal or pair of metals whose spheres gain most s electrons in r²SCAN. Beside an H, those must also match the metals that hold the electrons in our DFT code. If that leaves no O or no metal, the most changed one is added, which is that within 4 Å whose 1s level the defect moves most, up or down. In, Ga and Zn count as bonded to O within 2.65, 2.35 and 2.5 Å, and to H within 2.45, 2.2 and 2.25, and H to O within 1.3.", "film's_making": "The film is modelled by 8 cubic, periodic and stoichiometric cells of 168 atoms, with no surface and no hydrogen of their own. A learned potential cooled each from a melt, at 10 K/ps from 1,900 to 700 K, in a swollen box that it then released, which left it less dense, with wider voids. r²SCAN relaxed the cells to zero pressure, though a cube keeps a shear stress of about 1 GPa, and aged them: it put a vacancy (neutral, and +2) or a proton at each O, or a hydride beside each metal atom, relaxed, undid that and relaxed again, and kept any form that was over 0.04 eV lower with no O–O or metal–metal bond. A wider search can still find lower ones. A sputtered or ALD film isn't made so, and its structure may differ.", "known_errors": "Against PySCF's r²SCAN with all electrons in 11 small molecules, the gradients at In, Ga and Zn were on average 10 to 12% too small with the usual potentials, and 2 to 4% with semicore ones, which free the next s and p shells. With either they were about 4% too small at O, and 3% too large at H. In four cells of amorphous InGaZnO₄, semicore potentials raised In's by 10%, Ga's by 9% and Zn's by 4%. No value here is corrected for that. In five defects' cells with the usual potentials, a cutoff of 600 eV or four k-points moved an element's in r²SCAN by under 1% on average. No larger cell was tried, and no second code has repeated a film.", "lab_check": "Against seven measured couplings of Zn, Ga and O in crystalline oxides and hydroxides, r²SCAN's median miss was 20%, which misses our bar of 15%, LAK's 20% and HSE06's 18%. r²SCAN's were 20 to 26% too small at three Ga, 43% at the one Zn, and up to 17% too large at three O. With semicore potentials, which we tried afterwards, its median miss was 18%. We found none at In or H, or in a film.", "series": "Quadrupole couplings: added H atoms in amorphous InGaZnO₄ of low density (5.53 g/cm³)", "cell": {"name": "cell 2, site 153", "atoms_with_no_defect": "In24 Ga24 Zn24 O96", "side_Å": 12.94, "film's_density_g/cm³": 5.53}, "charge": "+1", "hydrogen_is": "a hydroxyl", "atoms_within_4_Å_of_the_defect_or_described_below,_by_their_numbers_in_this_cell,_xyz_in_Å": "H 168: 0.00 0.00 0.00; O 90: -0.55 0.78 -0.19; O 136: 0.84 -1.62 1.26; Ga 34: -0.41 1.86 1.35; Zn 50: -2.31 0.10 -1.10; Zn 54: -0.05 1.91 -1.91; O 163: 1.31 1.54 1.96; O 108: -2.08 -1.75 -0.84; O 129: 2.81 -0.06 -0.69; Ga 40: 2.56 -1.24 0.69; In 22: -1.14 -2.85 0.67; O 88: 1.03 0.66 -2.97; O 153: -1.51 -1.55 2.55; O 114: -1.85 1.56 2.37; Ga 33: 2.37 -0.50 -2.41; Ga 28: 0.32 -1.49 3.07; O 130: -1.77 0.94 -2.83; O 80: 1.53 3.13 -1.03; O 111: -0.05 3.66 1.07; O 93: 0.01 -2.03 -3.25", "nuclei": [{"nucleus": "²H of atom 168", "is": "a hydroxyl's H", "neighbours_(and_how_many_O_each_metal_has)": "nearest O at 0.976 and 2.21 Å; its O has Ga at 1.88 Å (4 O), Zn at 2.09 Å (4 O), Zn at 2.12 Å (5 O)", "C_Q_MHz": {"r²SCAN": 0.266, "LAK": 0.266, "HSE06": 0.267}, "η": {"r²SCAN": 0.05, "LAK": 0.06, "HSE06": 0.05}}, {"nucleus": "¹⁷O of atom 90", "is": "a hydroxyl's O", "neighbours_(and_how_many_O_each_metal_has)": "Ga at 1.88 Å (4 O), Zn at 2.09 Å (4 O), Zn at 2.12 Å (5 O); H at 0.976 Å", "from_the_defect_Å": 0.98, "in_the_perfect_film": "Ga at 1.77 Å (4 O), Zn at 1.91 Å (4 O), Zn at 1.94 Å (5 O)", "moved_from_there_Å": 0.11, "in_the_perfect_film_in_r²SCAN": {"C_Q_MHz": -3.75, "η": 1.0}, "C_Q_MHz": {"r²SCAN": -5.98, "LAK": -6.24, "HSE06": -6.0}, "η": {"r²SCAN": 0.73, "LAK": 0.65, "HSE06": 0.77}}, {"nucleus": "⁷¹Ga of atom 34", "is": "the most changed metal within 4 Å", "neighbours": "O at 1.79, 1.85, 1.86 and 1.88 Å; nearest metal Ga at 2.99 Å", "from_the_defect_Å": 2.33, "in_the_perfect_film": "O at 1.77, 1.82, 1.87 and 1.92 Å; nearest metal In at 3.04 Å", "moved_from_there_Å": 0.14, "in_the_perfect_film_in_r²SCAN": {"C_Q_MHz": 21.2, "η": 0.69}, "C_Q_MHz": {"r²SCAN": -18.4, "LAK": -18.5, "HSE06": -19.2}, "η": {"r²SCAN": 0.44, "LAK": 0.44, "HSE06": 0.43}}], "other_atoms_within_4_Å": {"columns": "the atom (and its neighbours), its distance from the defect in Å, C_Q in MHz in the perfect film in r²SCAN, the same here in r²SCAN, LAK and HSE06, and η here in r²SCAN", "rows": ["O 136 (InGa2) 2.21 5.81 4.89 4.60 5.09 0.67", "Zn 50 (4 O) 2.56 24.0 27.1 27.6 27.7 0.31", "Zn 54 (5 O) 2.70 16.1 -27.9 -28.3 -29.2 0.70", "O 163 (InGa2) 2.82 3.60 3.62 3.39 3.72 0.32", "O 108 (In2Zn) 2.84 4.65 4.81 4.40 5.10 0.46", "O 129 (Ga2Zn) 2.89 5.59 5.22 4.88 5.39 0.38", "Ga 40 (4 O) 2.93 -15.9 -10.8 -10.8 -11.1 0.91", "In 22 (6 O) 3.14 248 244 242 257 0.85", "O 88 (InGaZn2) 3.21 -3.86 -3.88 -3.74 -4.00 0.26", "O 153 (InGa2Zn) 3.34 2.72 2.91 2.77 3.01 0.75", "O 114 (InGaZn) 3.38 4.62 4.49 4.11 4.72 0.58", "Ga 33 (4 O) 3.42 23.1 22.3 22.3 23.0 0.29", "Ga 28 (4 O) 3.42 -14.2 -12.9 -12.8 -13.6 0.76", "O 130 (InGaZn2) 3.47 3.80 3.49 3.32 3.62 0.42", "O 80 (InGa2Zn) 3.63 -3.13 -2.92 -2.78 -3.03 0.83", "O 111 (InGa2Zn) 3.81 2.05 2.42 -2.29 -2.53 1.00", "O 93 (In2Ga) 3.83 4.99 4.92 4.62 5.14 0.73"]}, "run_times": ["r²SCAN ground state, with core levels and field gradients, in VASP, 2 runs (168 to 169 atoms): 457 to 1,280 s each on 16 vCPUs (Intel Xeon).", "LAK ground state, with core levels and field gradients, in VASP (169 atoms): 805 s on 16 vCPUs (AMD EPYC).", "HSE06 ground state, with core levels and field gradients, in VASP (169 atoms): 3,262 s on 16 vCPUs (AMD EPYC)."]}